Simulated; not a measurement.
{"formula": "Cu3VTe4", "space_group": "P-43m", "property": "point defect", "of": {"defect": "interstitial H"}, "method": {"name": "r²SCAN+rVV10 supercell at one k-point, searched from several starting structures in PBEsol, corrected for its size, and set against HSE06's band edges", "program": "VASP 6.6.1, with our DFT code for the band edges and the permittivity, and pydefect 0.10.1 for the correction", "known_error": "Hydrogen's levels were 0.07 eV from measured ones on average in eight semiconductors; formation energies were 0.5 eV off for Schottky and Frenkel pairs, nearly all in halides, and a like calculation of neutral oxygen vacancies was 0.8 eV off."}, "notes": ["Charges from +1 to −1 were calculated, in a supercell of 48 atoms whose images lie 10.1 Å apart. There, at one mean-value k-point, away from Γ, VASP relaxed twelve defect structures with PBEsol, and then, with r²SCAN+rVV10, the best at each charge that the defect held. A relaxation stops, often at its first step in the second functional, once it is predicted to gain under 4 meV more in the first or 8 meV in the second, and that gain is counted. One that runs out of steps may have up to 50 meV left. The size correction (after Kumagai and Oba) uses a static permittivity of 11.4.", "H₂ is taken as no richer than at 1000 K and 1 bar, and all else is at 0 K.", "The remaining notes are on the crystal's structure and ground state.", "r²SCAN+rVV10 puts Cu's and Ag's filled d levels too high, so such a compound's gap is typically 0.6 to 1.1 eV too narrow, and can close."], "caution": "Some of these results are doubtful; see the notes after them.", "structure": {"cell": {"a": 5.846}, "sites": [["Cu", "3c", 0, 0.5, 0.5], ["V", "1b", 0.5, 0.5, 0.5], ["Te", "4e", 0.2467, 0.2467, 0.2467]], "relaxed_in": "r²SCAN+rVV10", "starting_structure": "a calculated one from the Materials Project"}, "values": {"host_band_gap_eV": 1.1, "stable_charges": [1, 0, -1], "transition_levels": [{"charges": "+1/0", "above_valence_band_eV": 0.56, "below_conduction_band_eV": 0.54}, {"charges": "0/-1", "above_valence_band_eV": 0.61, "below_conduction_band_eV": 0.48}], "formation_energy_with_fermi_level_at_valence_band_top_eV": {"+1": 1.3, "0": 1.85, "-1": 2.46}, "formation_energy_with_fermi_level_in_mid_gap_eV": 1.84, "growth_for_these_energies": {"favours_the_defect": "most", "chemical_potentials_from_elements_at_0_K_eV": {"H": -0.71}, "in_equilibrium_with": ["H₂ gas at 1000 K and 1 bar"]}, "unpaired_electrons": {"+1": 0, "0": 1, "-1": 0}, "capture_of_a_carrier": {"charge_before": 0, "captures": "hole", "zero_phonon_line_eV": 0.56, "relaxation_energy_eV": 0.46, "mean_phonon_energy_meV": null, "huang_rhys_factor": null, "classical_barrier_to_nonradiative_capture_eV": null, "emission_peak_if_radiative_eV": null, "emission_width_at_300_K_eV": null}}, "ground_state": {"method": "r²SCAN+rVV10", "program": "our DFT code", "energy_above_hull_meV_per_atom": 0, "magnetic_order": "none"}, "notes_on_the_results": {"notes": ["Aligned by the mean electrostatic potential, HSE06's valence-band top lies 0.32 eV below r²SCAN+rVV10's, and its conduction-band bottom 0.05 eV above r²SCAN+rVV10's, whose gap is 0.72 eV with the supercell's settings. These values leave out spin–orbit coupling, which narrows the ground state's gap by 0.09 eV. Unless it is said below, a deep level stays put while those edges move, so its depth changes by that edge's shift.", "At a charge of +1, it has 1 Cu at 1.58 Å and 1 Te at 1.82 Å. At a charge of 0, with one unpaired electron, it has 1 V at 1.62 Å. At a charge of −1, it has 1 V at 1.63 Å.", "At a charge of 0 the defect can capture a hole from the valence-band top, which frees 0.56 eV. The atoms then rearrange, by 4.6 amu^½ Å in mass-weighted distance, and give 0.46 eV to phonons, so the emission peaks at 0.09 eV. An atom moves by 1.5 Å or more, so that distance is too long if a like site lies nearer. By the forces that set off that motion, the phonons' mean energy is 41 meV, and so the Huang–Rhys factor is 11. That makes the band 0.32 eV wide at half its height in the cold, and 0.40 eV at 300 K. The two states' parabolas cross 0.00 eV up, which is the classical barrier to capture without light. Any error in HSE06's gap passes into these energies. One pair of parabolas doesn't describe so long a move, so the phonons' energy, the Huang–Rhys factor and the barrier can't be trusted. By these energies so much of what the capture frees goes to phonons that it would hardly give light, so its peak and width are only for information. In our tests in GaN, this method's emission peaks were 0.15 to 0.9 eV too low.", "The charge 0 is stable by only 0.03 eV, which is within this method's error, so it may not be stable at all. Only its likeliest places were calculated, so a lower one may have been missed. Only the nearest neighbours are listed, so longer bonds may be left out."]}, "run_times": {"this_property": ["Our DFT code, r²SCAN single point, 2 runs (8 atoms): 5 s (54 k-points) and 9 s (256 k-points) on 4 vCPUs (Intel Xeon).", "Our DFT code, r²SCAN single point with band energies (8 atoms, 108 k-points, bands at 51 k-points): 8 s on 16 vCPUs (Intel Xeon).", "Our DFT code, r²SCAN single point with band energies, 2 runs (8 atoms): 7 s (108 k-points, bands at 44 k-points) and 7 s (5×5×5 k-mesh, bands at 4 k-points) on 4 vCPUs.", "Our DFT code, HSE06 single point with band energies (8 atoms, 5×5×5 k-mesh, bands at 4 k-points): 96 s on 16 vCPUs (AMD EPYC).", "Our DFT code, HSE06 single point (8 atoms, 5×5×5 k-mesh): 23 s on 16 vCPUs (AMD EPYC).", "Our DFT code, r²SCAN DFPT Γ-point phonons, permittivity and Born charges with their ground state (8 atoms, 108 k-points, further k-points of its own for the field's response): 1.8 min on 4 vCPUs (Intel Xeon 6975P-C).", "pydefect, finite-size charge corrections, 14 runs: 2 to 4 s each on 4 vCPUs (AMD EPYC), summing to 33 s.", "Its runs, timed or not, include those on the perfect crystal, and any on an element, but not those behind its hull of competing phases."]}}